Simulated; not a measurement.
{"formula": "Cs2MnTe2", "space_group": "Ibam", "property": "band gap and magnetic moments under pressure", "method": {"name": "r²SCAN+rVV10, from cells of slightly less and more volume with the shape and atoms relaxed, at 0 K", "program": "dft", "known_error": "In our tests of r²SCAN on nine mostly stiff crystals without moments, the gap's dE/d ln V was on average 1.0 eV from the measured one and its dE/dP 7 meV per GPa, though a soft crystal's error per GPa can be many times that, and those tests say nothing of a magnet's slopes."}, "notes": ["The slopes leave out spin–orbit coupling, which can change them.", "The remaining notes are on the crystal's structure and ground state.", "Without a U, the gap in r²SCAN+rVV10 of a compound with moments on an open d shell can be several times too narrow.", "With spin–orbit coupling a gap in r²SCAN+rVV10 is usually too narrow, so it needn't be nearer the real one than the gap without.", "r²SCAN+rVV10 can choose the wrong magnetic order, or give one to a crystal that really has none."], "caution": "Some of these results are doubtful; see the notes after them.", "structure": {"cell": {"a": 7.918, "b": 15.237, "c": 7.089}, "sites": [["Cs", "8j", 0.1684, 0.3541, 0], ["Mn", "4a", 0, 0, 0.25], ["Te", "8j", 0.1826, 0.1002, 0]], "relaxed_in": "r²SCAN+rVV10", "starting_structure": "a measured one from the Crystallography Open Database"}, "values": {"gap_slope_with_pressure_meV_per_GPa": -66.5, "gap_slope_with_log_volume_eV": 1.19, "least_direct_gap_slope_with_log_volume_eV": 1.34, "log_moment_slope_with_log_volume": 0.1, "hydrostatic_bulk_modulus_GPa": 17.8}, "ground_state": {"method": "r²SCAN+rVV10", "program": "dft", "energy_above_hull_meV_per_atom": 0, "band_gap_eV": 2.49, "band_gap_with_spin_orbit_eV": 2.35, "magnetic_order": "antiferromagnetic"}, "notes_on_the_results": {"notes": ["With 2% less and more volume (steps of 0.02 in ln V), and the shape and atoms relaxed, in the same magnetic order, the pressure changes by +0.38 and −0.34 GPa, which is a bulk modulus of 17.8 GPa. Each 1% of volume changes a by 0.37%, b by 0.35% and c by 0.28%.", "The r²SCAN+rVV10 gap changes by −25 meV when squeezed and by +23 meV when stretched, so dE/d ln V is 1.19 eV and dE/dP is −66.5 meV per GPa.", "The least direct gap changes by −28 meV when squeezed and by +25 meV when stretched, so its dE/d ln V is 1.34 eV and its dE/dP is −74.8 meV per GPa.", "The integral of the spin density's size, which is 0.96 μB per atom, changes by −0.20% when squeezed and by +0.19% when stretched, so d ln m/d ln V is 0.10.", "Its elastic constants didn't settle whether the structure is mechanically stable, and these results are for it with its symmetry kept."]}, "run_times": {"this_property": ["r²SCAN+rVV10 relaxation in a fixed cell, 6 runs (10 atoms, 96 k-points, spin-polarised): from 21 s (1 step) to 38 s (3 steps) on 16 vCPUs (AMD EPYC), summing to 3.0 min.", "r²SCAN+rVV10 single point with band energies, 3 runs (10 atoms, 96 k-points, bands at 26 k-points, spin-polarised): 22 to 28 s each on 16 vCPUs (AMD EPYC), summing to 77 s.", "Together these used 69 vCPU-minutes."]}}